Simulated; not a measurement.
{"formula": "K2Sc2NpO6", "space_group": "C2/m", "property": "effective masses", "method": {"name": "r²SCAN without spin–orbit coupling or phonons, as the bare bands' conductivity masses, averaged over each edge's carriers at 300 K", "program": "The DFT code and BoltzTraP2 26.3.1"}, "notes": ["A carrier's mass is the harmonic mean over directions.", "The distance to the next band is the least at one k-point, among the states within 0.1 eV of the edge.", "The masses are averaged over magnetic domains.", "The moments are held in their order, which a real crystal may have lost at 300 K. Another order, even of nearly the same energy, can halve or double a heavy mass.", "Values are capped at 50 mₑ. A heavier mass is only rough, and the interpolation's noise can make it far too light.", "In reality an actinide's 5f bands are much changed by spin–orbit coupling and by correlation, which are left out, so the figures for any edge that is made of them are only a rough guide.", "The remaining notes are on the crystal's structure and ground state.", "A partly filled 5f shell has several states in r²SCAN, and a calculation can end in one that is up to 0.1 eV per atom above the lowest, with another gap and another ranking of the magnetic orders.", "The ground state's moments on neptunium are the spins alone, without the orbital moments that spin–orbit coupling brings. The real moments on neptunium, and their order, may be quite different, or they may vanish.", "r²SCAN puts the filled 5f levels of neptunium too high and the empty ones too low, so the real gap may be much wider than r²SCAN's, as it was by 1.5 to 2 eV in our tests of three dioxides.", "With spin–orbit coupling a gap in r²SCAN is usually too narrow, so it needn't be nearer the real one than the gap without.", "r²SCAN can choose the wrong magnetic order, or give one to a crystal that really has none."], "caution": "Some of these results are doubtful; see the notes after them.", "values": {"electron_mass_mₑ": 5.8, "electron_masses_by_direction_mₑ": {"along b": 3.3, "at 3° from a": 5.5, "at 3° from the normal to the ab plane": 37}, "electron_density_of_states_mass_mₑ": 7.8, "effective_density_of_conduction_states_at_300_K_per_cm3": 5.5e+20, "distance_to_the_next_conduction_band_of_its_spin_eV": 0.02, "hole_mass_mₑ": 19, "hole_masses_by_direction_mₑ": {"along b": 8.5, "along a": 23, "normal to the ab plane": "over 50"}, "hole_density_of_states_mass_mₑ": 14, "effective_density_of_valence_states_at_300_K_per_cm3": 1.3e+21, "distance_to_the_next_valence_band_of_its_spin_eV": 0.05}, "structure": {"cell": {"a": 5.701, "b": 9.904, "c": 6.582, "beta": 107.91}, "sites": [["K", "4g", 0, 0.1716, 0], ["Sc", "4h", 0, 0.3338, 0.5], ["Np", "2c", 0, 0, 0.5], ["O", "4i", 0.2807, 0, 0.33], ["O", "8j", 0.2288, 0.1758, 0.6704]], "relaxed_in": "r²SCAN", "starting_structure": "a calculated one from the Alexandria database"}, "ground_state": {"method": "r²SCAN", "program": "dft", "energy_above_hull_meV_per_atom": 56, "magnetic_order": "antiferromagnetic", "kind_of_order_is_decided_in_this_method": false}, "notes_on_the_results": {"notes": ["Holes: 8.47 mₑ along b, 23.3 along a and 980 normal to the ab plane, with a harmonic mean of 18.5. Their density-of-states mass, with all bands and valleys, is 14.1 mₑ. At the edge's own wavevector, the next band of its spin lies 0.14 eV lower. Among the states within 0.1 eV of the edge, that vertical distance falls to about 0.05 eV.", "The gap of these bands, 1.52 eV, is well under HSE06's, 3.53, so their edges may be other states than the real ones, or have other shapes.", "The magnetic cell is twice as large as the crystal's primitive cell. That folds the bands, so the next band can be the same one, brought from another wavevector.", "The remaining notes are on the crystal's structure and ground state.", "Its orders lie further apart than couplings of spins could put them, mostly by their fillings of the 5f orbitals, so the order is in doubt."], "on_the_method": {"known_error": "We have no test on magnets or on bands as narrow as its electrons' and holes', whose masses depend strongly on the functional, and whose real carriers often hop as small polarons."}}, "run_times": {"this_property": ["r²SCAN single point with band energies, 5 runs (22 atoms, 120 k-points, spin-polarised): from 3.1 min (bands at 91 k-points) to 5.8 min (bands at 320 k-points) on 16 vCPUs (Intel Xeon), summing to 24 min.", "BoltzTraP2, band interpolation and Boltzmann transport (22 atoms, 14 bands, 441 irreducible k-points): 10 s on 4 vCPUs (AMD EPYC).", "Together these used 6.3 vCPU-hours."]}}